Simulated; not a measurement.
{"formula": "Sr2SmSbO6", "space_group": "P2_1/c", "property": "point defect", "of": {"defect": "Zr on Sm's site"}, "method": {"name": "r²SCAN supercell at one k-point, searched from several starting structures in PBEsol, corrected for its size, and set against HSE06's band edges", "program": "VASP 6.6.1, with our DFT code for the band edges and the permittivity, and pydefect 0.10.1 for the correction"}, "notes": ["Charges from +1 to −3 were calculated, in a supercell of 80 atoms whose images lie 11.7 Å apart. There, at one mean-value k-point, away from Γ, VASP relaxed 19 defect structures with PBEsol, and then, with r²SCAN, the best at each charge that the defect held. A relaxation stops, often at its first step in the second functional, once it is predicted to gain under 4 meV more in the first or 8 meV in the second, and that gain is counted. One that runs out of steps may have up to 50 meV left. The size correction (after Kumagai and Oba) uses a static permittivity of 15.8 to 18.6 by axis.", "Where Zr has a partly filled d or f shell, its levels are less sure, since r²SCAN misplaces such a shell.", "Each charge's spin was chosen at a k-point that splits degenerate levels, and in PBEsol unless another came close there, so a higher one may be the true one. Only the nearest neighbours are listed, so longer bonds may be left out. HSE06 often makes so wide a gap too narrow, by a few tenths of an eV or, in the widest, by over 2 eV, so levels may lie further from one edge or both than is given, and one just inside the true gap may be missed. The edges' error also passes into the formation energies of charged states, and of those with a shallow or localised carrier.", "The remaining notes are on the crystal's structure and ground state.", "Sm is calculated as trivalent, with its 4f electrons held in the core, so their moment and levels are left out. Its PAW file is pslibrary's, regenerated with an added f projector that was set by agreement with VASP.", "Sm's empty 4f level may really lie below the conduction band, and narrow the gap.", "The gap in r²SCAN is usually too narrow, unless a real 4f level lies inside it.", "The ground state's values with spin–orbit coupling are our DFT code's without it, plus the changes that VASP finds in r²SCAN, since our DFT code can't add it with our PAW files that hold 4f electrons in the core."], "caution": "Some of these results are doubtful; see the notes after them.", "values": {"host_band_gap_eV": 5.63, "stable_charges": null, "transition_levels": [{"charges": "+1/0", "above_valence_band_eV": null, "below_conduction_band_eV": null}, {"charges": "0/-1", "above_valence_band_eV": null, "below_conduction_band_eV": null}], "formation_energy_with_fermi_level_at_valence_band_top_eV": {"+1": -2.94, "0": null, "-1": 6.23}, "formation_energy_with_fermi_level_in_mid_gap_eV": -0.13, "growth_for_these_energies": {"favours_the_defect": "most", "chemical_potentials_from_elements_at_0_K_eV": {"Zr": -6.89, "Sm": -6.19}, "in_equilibrium_with": ["solid Sr₂Sb₂O₅ (structure by analogy)", "solid Sr₂Sb₂O₇ from the Materials Project", "solid SrZrO₃ from the Materials Project"]}, "unpaired_electrons_outside_4f_shells": {"+1": 0, "0": 1, "-1": 0}}, "structure": {"cell": {"a": 5.859, "b": 5.948, "c": 10.159, "beta": 124.89}, "sites": [["Sr", "4e", 0.2602, 0.0388, 0.7503], ["Sm", "2a", 0, 0, 0], ["Sb", "2d", 0.5, 0, 0.5], ["O", "4e", 0.1845, 0.0268, 0.2691], ["O", "4e", 0.2714, 0.6933, 0.0429], ["O", "4e", 0.3582, 0.2276, 0.0473]], "relaxed_in": "r²SCAN", "starting_structure": "a calculated one from the Materials Project"}, "ground_state": {"method": "r²SCAN", "program": "our DFT code", "energy_above_hull_meV_per_atom": 0, "magnetic_order_without_4f_moments": "none"}, "notes_on_the_results": {"notes": ["Aligned by the mean electrostatic potential, HSE06's valence-band top lies 0.80 eV below r²SCAN's, and its conduction-band bottom 0.21 eV above r²SCAN's, whose gap is 4.61 eV with the supercell's settings. These values leave out spin–orbit coupling, which hardly changes the ground state's gap. The 4f electrons of Sm are held in the core, so any band edge, level or trapping that they would bring is left out. Unless it is said below, a deep level stays put while those edges move, so its depth changes by that edge's shift.", "The charges' crossing (+1/−1) lies 4.59 eV above the valence-band top.", "At a charge of +1, it has 6 O at 2.14 Å, where Sm had 6 O at 2.30 Å. At a charge of −1, it has 6 O at 1.91 to 2.19 Å, where Sm had 6 O at 2.30 Å. At a charge of −3, it has 6 O at 1.93 to 2.21 Å, where Sm had 6 O at 2.30 Å. At a charge of 0 the defect has the localised electron. 31% of its orbital is on one Sb, with 49% in all on five O nearby. The Sb's 6 bonds to O, of 1.98 to 2.08 Å, lengthen by between 0.02 and 0.31 Å.", "The following capture's numbers are only for information, and aren't settled, since the energy of one of its two charges isn't. At a charge of 0 the defect can capture a hole from the valence-band top, which frees 4.35 eV. The atoms then move, by 2.5 amu^½ Å in mass-weighted distance, and give 1.59 eV to phonons, so the emission peaks at 2.76 eV. Of that relaxation, 0.36 eV is the correction for the cell's size, mostly for the ions' polarisation beyond it. The motion and its forces are only those within the cell. By the forces that set off that motion, the phonons' mean energy is 68 meV, and so the Huang–Rhys factor is 23. That makes the band 0.78 eV wide at half its height in the cold, and 0.83 eV at 300 K. The two states' parabolas cross 1.2 eV up, which is the classical barrier to capture without light. Any error in HSE06's gap passes into these energies.", "At a charge of 0 the electron is loosely trapped. In our tests such ones came out up to 1.1 eV deeper than in HSE06, so that charge's energy and levels aren't settled. At a charge of −3, but for the move of the conduction-band bottom to HSE06's, electrons are bound hardly more deeply than in the perfect crystal, if at all, and may lie on the host. So that charge isn't counted. Whether a charge more negative than −1 is stable isn't known, since that turns on an energy that this method can't give.", "These numbers aren't settled, and are only for information. The charges that came out stable are +1, 0, −1 and −3. With the Fermi level at the valence-band top, the formation energy came out at 1.40 eV at a charge of 0, 11.46 eV at −2 and 15.98 eV at −3. A localised carrier's energy is from an orbital of the distorted cell without it, and moves with its band edge from r²SCAN to HSE06. Counted from the valence-band top, the runs put the level (+1/0) at 4.34 eV, the level (0/−1) at 4.83 eV and the level (−1/−3) at 4.88 eV.", "O₂ is taken as no richer than at 1000 K and 1 bar, and all else is at 0 K. With the Fermi level less than 2.94 eV above the valence-band top its energy is below zero, so it would form until it had pushed the Fermi level back.", "The remaining notes are on the crystal's structure and ground state.", "Learned potentials relaxed some other structures of this formula and put them higher, and DFT didn't calculate them, so one may still be lower."], "on_the_method": {"known_error": "Twenty donors' levels were 0.15 eV from measured ones on average, but the seven deeper than 0.1 eV were 0.4 off and the worst 1.4; formation energies were 0.5 eV off for Schottky and Frenkel pairs, nearly all in halides, and a like calculation of neutral oxygen vacancies was 0.8 eV off."}}, "run_times": {"this_property": ["Our DFT code, r²SCAN single point (20 atoms, 36 k-points): 9 s on 4 vCPUs (Intel Xeon).", "Our DFT code, HSE06 single point with band energies (20 atoms, 24 k-points, bands at 3 k-points): 2.2 min on 16 vCPUs (Intel Xeon).", "Our DFT code, r²SCAN single point with band energies (20 atoms, 64 k-points, bands at 4 k-points): 31 s on 4 vCPUs (Intel Xeon).", "Our DFT code, r²SCAN DFPT Γ-point phonons, permittivity and Born charges with their ground state (20 atoms, 36 k-points, 144-point k-mesh for the field's response in a reduced basis): 7.5 min on 16 vCPUs (AMD EPYC).", "pydefect, finite-size charge corrections, 24 runs: 1 to 3 s each on 4 vCPUs, summing to 50 s.", "Its runs, timed or not, include those on the perfect crystal, and any on an element, but not those behind its hull of competing phases."]}}